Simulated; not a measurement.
{"formula": "Tl3ThF7", "space_group": "Cm", "property": "orbital make-up of the electronic states", "method": {"name": "r²SCAN, with Löwdin's projections of the states", "program": "our DFT code", "known_error": "In our tests on 61 crystals, our DFT code and VASP agreed within 0.05 eV on a centre and 1 point on a share nine times in ten, but another choice of orbitals often changes a share by 10 to 60% of itself, and typically moves a centre by 0.1 eV, or by 0.3 for an early metal's d and 0.7 for a metal's p."}, "notes": ["Our DFT code projects the states on free atoms' orbitals, made orthogonal by Löwdin's method, and our own script averages over energy, so counts and shares are approximate.", "A shell's centre is the mean energy of the middle 80% of its filled states, over all its element's atoms, and its marks are the means around their 10% and 90% points. Its count includes its share of the bonds, so a formally empty shell has one too.", "What a shell has below the lowest energy that is counted, as in the 2s bands of N, O and F, is left out, so its count can be short.", "Energies are from the valence-band top, and states are counted down to −12 eV, or −17 for Tl 6s. A shell may have gaps between its marks, so its centre is a mean and needn't be a level. Weight in a distant band can pull a mark far out, and the centre too.", "The shares of the highest filled and the lowest empty state are means over any states that are degenerate with them. Those within 0.3 eV can differ, since a flatter band nearby can outweigh that state.", "In reality the 5f states of Th are much changed by spin–orbit coupling and by correlation, which are left out, so their figures are only a rough guide.", "The rest of the states lies in shells that aren't named, such as most elements' outer s, or in no orbital, as between the atoms. Most metals' empty p shells aren't projected on, so their neighbours' counts and shares take in part of that weight.", "The d shell of Th is wide enough to take in part of the neighbours' states, so its weight in the filled states can be too high.", "The f shell of Th is empty in the free atom, so its count is mixed in from other states, and its weight in the filled states depends much on the projection.", "r²SCAN puts the empty f levels of Th too low, so their share of the lowest empty states can be too high.", "These states are calculated without spin–orbit coupling, which would split Th 5f, Th 6d and Tl 6p.", "The remaining notes are on the crystal's structure and ground state.", "Without spin–orbit coupling, the gap in r²SCAN of a halide of Tl or Pb is typically about 10% too narrow.", "With spin–orbit coupling a gap in r²SCAN is usually too narrow, so it needn't be nearer the real one than the gap without."], "values": {"filled_shells": {"Tl 6s": {"electrons_per_atom": 1.9, "centre_eV": -1.78, "lower_mark_eV": -4.3, "upper_mark_eV": -0.1}, "Tl 6p": {"electrons_per_atom": 0.4, "centre_eV": -2.69, "lower_mark_eV": -3.9, "upper_mark_eV": -0.8}, "Th 6d": {"electrons_per_atom": 1.1, "centre_eV": -3.44, "lower_mark_eV": -4.2, "upper_mark_eV": -2.4}, "Th 5f": {"electrons_per_atom": 0.6, "centre_eV": -2.5, "lower_mark_eV": -3.6, "upper_mark_eV": -1.0}, "F 2p": {"electrons_per_atom": 5.5, "centre_eV": -2.51, "lower_mark_eV": -3.8, "upper_mark_eV": -1.5}}, "shares_within_0.3_eV_of_the_valence_band_top_percent": {"Tl 6s": 60, "F 2p": 35, "Tl 6p": 2, "Th 5f": 1, "Th 6d": 1, "the rest": 1}, "shares_within_0.3_eV_of_the_conduction_band_bottom_percent": {"Tl 6p": 78, "F 2p": 7, "Tl 6s": 4, "Th 5f": 3, "Th 6d": 1, "the rest": 7}, "shares_of_the_highest_filled_state_percent": {"Tl 6s": 62, "F 2p": 35, "Th 5f": 1, "Tl 6p": 1, "the rest": 1}, "shares_of_the_lowest_empty_state_percent": {"Tl 6p": 79, "F 2p": 8, "Th 5f": 3, "Tl 6s": 2, "Th 6d": 1, "the rest": 8}}, "structure": {"cell": {"a": 8.57, "b": 8.52, "c": 7.136, "beta": 118.4}, "sites": [["Tl", "2a", 0, 0, 0], ["Tl", "4b", 0.0118, 0.2481, 0.477], ["Th", "2a", 0.4615, 0, 0.9438], ["F", "2a", 0.1521, 0, 0.7701], ["F", "2a", 0.3756, 0, 0.203], ["F", "2a", 0.607, 0, 0.7436], ["F", "4b", 0.1536, 0.3219, 0.1682], ["F", "4b", 0.3746, 0.2308, 0.7496]], "relaxed_in": "r²SCAN", "starting_structure": "a calculated one from the Alexandria database"}, "ground_state": {"method": "r²SCAN", "program": "our DFT code", "energy_above_hull_meV_per_atom": 40, "magnetic_order": "none"}, "notes_on_the_results": {"notes": ["The remaining notes are on the crystal's structure and ground state.", "The crystal lies 40 meV per atom above another structure of this formula, one from the Materials Project in space group Cmcm."]}, "run_times": {"this_property": ["Our DFT code, r²SCAN single point with density of states (11 atoms, 100 k-points, 900-point k-mesh for the density of states): 69 s on 16 vCPUs (Intel Xeon)."]}}